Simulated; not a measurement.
{"formula": "CaSnSb2", "space_group": "I4/mcm", "property": "Mössbauer parameters", "of": {"nucleus": "121Sb"}, "method": {"name": "r²SCAN+rVV10", "program": "dft", "known_error": "In our tests its isomer shifts missed 16 measured ones by 0.5 mm/s on average, and its quadrupole couplings missed 83 measured ones of various elements, three of them Sb's, by 10% in the median."}, "notes": ["The parameters are for atoms at rest. Velocities are for the γ ray of 37.13 keV. The coupling is eQVzz, for the ground level's tabulated quadrupole moment Q of −543 mb (Stone, IAEA, INDC(NDS)-0833, 2021).", "The isomer shift is against InSb, from the density at the nucleus by a straight line that is fitted to the measured shifts of 16 sites. In our tests that line put InSb itself at +0.47 mm/s, and not at zero. How well it ranks similar crystals hasn't been tested.", "Spin–orbit coupling is left out, which can move the gradients at and beside Sn and Sb. In our tests it moved some heavy elements' by next to nothing, and Bi's in Bi₂Se₃ by over half."], "structure": {"cell": {"a": 8.071, "c": 7.095}, "sites": [["Ca", "4a", 0, 0, 0.25], ["Sn", "4b", 0, 0.5, 0.25], ["Sb", "8h", 0.1983, 0.6983, 0]], "relaxed_in": "r²SCAN+rVV10", "starting_structure": "a calculated one from the Alexandria database"}, "values": {"sites": {"Sb": {"isomer_shift_mm_per_s": -0.82, "quadrupole_coupling_mm_per_s": 14.49, "Vzz_1e21_V_per_m2": -33.0, "asymmetry": 0.2, "Vzz_axis": "at right angles to c"}}}, "ground_state": {"method": "r²SCAN+rVV10", "program": "dft", "energy_above_hull_meV_per_atom": 37, "magnetic_order": "none"}, "notes_on_the_results": {"notes": ["By Löwdin's projections, Sb's valence shell holds 1.68 s and 3.65 p electrons, of which the p orbital along the axis of Vzz holds 1.50 electrons, and the two across it 1.07 each on average. These counts move charge from anions to cations, so they compare only between sites with like neighbours, and to about 0.03 electron. In our tests such counts followed large changes of a gradient, but not always those of about 10%. In a few test crystals an s electron was worth about −19 mm/s of shift, and a p electron +1."]}, "run_times": {"this_property": ["r²SCAN+rVV10 single point with electric field gradients, 2 runs (8 atoms): 9 s (768 k-points) and 17 s (12×12×12 k-mesh) on 16 vCPUs (AMD EPYC).", "r²SCAN+rVV10 single point (8 atoms, 360 k-points): 24 s on 4 vCPUs (AMD EPYC).", "Together these used 8.5 vCPU-minutes."]}}